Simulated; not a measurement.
{"formula": "PdPtZn", "space_group": "Cmmm", "property": "electric field gradients and quadrupole couplings", "method": {"name": "r²SCAN", "program": "our DFT code", "known_error": "These runs use's own PAW data, which differ from the ground state's."}, "notes": ["The gradients are for atoms at rest. Vzz is the tensor's principal value of largest size. A coupling is the size of eQVzz/h, for the isotope's tabulated quadrupole moment Q (Stone, IAEA, INDC(NDS)-0833, 2021). A site's number counts its element's sites in the structure's order.", "Spin–orbit coupling is left out, which can move the gradients at and beside Pt. In our tests it moved some heavy elements' by next to nothing, and Bi's in Bi₂Se₃ by over half.", "We haven't compared a gradient at Pt with measurement, so the known error doesn't cover it."], "caution": "Some of these results are doubtful; see the notes after them.", "values": {"sites": {"Pd": {"Vzz_1e21_V_per_m2": 2.35, "asymmetry": 0.24, "isotope": "105Pd", "quadrupole_coupling_size_MHz": 37.5, "highest_NQR_line_MHz": 11.1}, "Pt": {"Vzz_1e21_V_per_m2": 5.09, "asymmetry": 0.48, "Vzz_axis": "along b"}, "Zn1": {"Vzz_1e21_V_per_m2": 2.5, "asymmetry": 0.43, "isotope": "67Zn", "quadrupole_coupling_size_MHz": 7.38, "highest_NQR_line_MHz": 2.14}, "Zn2": {"Vzz_1e21_V_per_m2": 2.46, "asymmetry": 0.22, "isotope": "67Zn", "quadrupole_coupling_size_MHz": 7.24, "highest_NQR_line_MHz": 2.15}}}, "structure": {"cell": {"a": 4.011, "b": 10.679, "c": 4.021}, "sites": [["Pd", "4i", 0, 0.3433, 0], ["Pt", "4j", 0, 0.1567, 0.5], ["Zn", "2a", 0, 0, 0], ["Zn", "2c", 0.5, 0, 0.5]], "relaxed_in": "r²SCAN", "starting_structure": "a calculated one from the Alexandria database"}, "ground_state": {"method": "r²SCAN", "program": "our DFT code", "energy_above_hull_meV_per_atom": 10, "magnetic_order": "none"}, "notes_on_the_results": {"notes": ["By Löwdin's projections in our DFT code, Pt's d orbitals hold 9.25 electrons, and dxy + dx²−y² − (dxz + dyz)/2 − dz² is −0.01, with z along the axis of Vzz. These counts move charge from anions to cations, so they compare only between sites with like neighbours, and to about 0.03 electron. A positive imbalance makes Vzz more positive, but uneven p orbitals, which aren't counted, often outweigh it.", "The gradient at Pd and Pt is what is left of large parts that cancel. In our repeats of gradients over 0.3 × 10²¹ V/m² that passed our other checks, our DFT code's and VASP's sizes differed by over a quarter at 3 of 36 sites of Pd.", "At Pd, Zn1 and Zn2, a coarser mesh of k-points may change the gradient by up to a quarter, or by 0.04 × 10²¹ V/m² where it is small."]}, "run_times": {"this_property": ["Our DFT code, r²SCAN single point with electric field gradients (6 atoms, 4,500 k-points): 66 s on 4 vCPUs (Intel Xeon).", "Our DFT code, r²SCAN single point with electric field gradients on a coarser k-mesh as a check (6 atoms, 2,160 k-points): 59 s on 4 vCPUs (Intel Xeon).", "Our DFT code, r²SCAN single point (6 atoms, 972 k-points): 12 s on 4 vCPUs (AMD EPYC).", "Together these used 9.1 vCPU-minutes."]}}